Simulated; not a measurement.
{"material": "amorphous SiO₂/largely crystalline HfO₂ with an oxide layer of Ho", "family": "dipole layers between amorphous silica and largely crystalline hafnia", "design": {"dopant": "Ho", "codopant": null, "share": 50}, "added_cations_1e14_per_cm2": {"Ho": 7.26}, "method": "Learned potentials made this structure. NEP89 quenched the two films, and PET-MAD relaxed them, and then, with every mass set to 25 u, melted the middle of the stack at 5000 K, held it at 3200 K for 4.5 ps, cooled it to 1400 K in 9 ps and then to 100 K, and relaxed it. r²SCAN in our DFT code at 500 eV (PAW, Γ point, dipole correction) then relaxed it for up to 12 steps, towards 0.12 eV/Å. Atoms tagged 0 stayed where the potentials put them, and those tagged 2 moved as one body. The undoped stacks' and crystalline oxides' values were calculated beforehand in our DFT code, with the same PAW files. A threshold shift is the vacuum step of a blank, which is the same stack with a layer of HfO₂, less this stack's. The learned potential is poor for open 4f shells, so it melted Y in place of Ho, and only the DFT relaxation tells the two apart. There Ho is trivalent, with its 4f electrons held in the core, so their levels are left out of the gap.", "check_against_measurements": "This method missed its check: for six elements, differences between mean shifts were 0.32 V off, where 0.25 was allowed and predicting no change gives 0.44. That supports a large change's direction, and not its size. The other quantities are unchecked. No measured shift was compared for Ho.", "limits": "There is no silicon channel, gate metal or fixed charge, and the layer was put at the interface by hand. The potentials have no explicit long-range electrostatics. PET-MAD's energies favour large dipoles more than r²SCAN's do, so it probably exaggerates differences between layers. The slab's free faces can set its gap. The melt's height is fixed by an assumed volume for each oxide, which the added thickness mostly repeats.", "note": "This is one small glass. Its step scatters from glass to glass by 0.6 to 1.2 V, depending on the layer, so only the mean of many is a prediction. A state's shares are as our DFT code divides it among the atoms, and another division would give other shares.", "caution": "Some of these results are doubtful; see the notes after them.", "zero_of_the_shifts": "The blank only adds HfO₂ to HfO₂, which should shift nothing, yet its vacuum step lies 0.26 ± 0.05 V from that of the stack with no layer, for an unknown cause. So the zero of these shifts is unsure by about that much, and those from the blank were mostly more negative than the measured ones.", "threshold_shift_of_all_cells_V": {"mean": -0.288, "standard_error": 0.065, "cells": 128, "mean_from_the_stack_with_no_layer": -0.023}, "r2SCAN": {"vacuum_step_hafnia_less_silica_eV": -1.335, "slab_gap_eV": 4.47, "highest_filled_state_shares": {"O": 0.95, "Si": 0.0, "Hf": 0.05, "Ho": 0.0}, "lowest_empty_state_shares": {"O": 0.41, "Si": 0.0, "Hf": 0.57, "Ho": 0.02}, "threshold_shift_V": 0.164, "largest_force_left_eV_per_angstrom": 0.117, "dopants": {"Ho": {"effective_coordination_number": 5.23, "oxygen_bond_angstrom": 2.249, "share_of_its_oxygens_on_Si": 0.52, "share_of_its_oxygens_on_Hf": 0.61}}, "Si_O_Si_bridges": 40, "oxygens_on_one_Si": 16, "O_O_bonds": 0}, "structure_from_the_learned_potentials": {"cell_angstrom": [10.5, 10.5, 29.0], "elements": "O O O O O Si Si O O O O O O O Si O O Si O O O Si Si Si Si O O Si O O O Si O Si O O O O O O O Si O O O Si O Si O O Si Si O O Si O Si O O Si Si O O O Si O Si O O Si O Si Hf Hf Hf Hf Hf O O O O Hf O O Hf O Hf Hf Hf O O O O Hf O Hf O O O O O O O O O O O O O O O Hf Hf O Hf O Hf O O O Hf O Hf O O O O Hf O Hf O Hf Hf Hf O O O O O O O O O Hf Ho O O O O Ho O O O Ho Ho O Ho O Ho O Ho O O Ho", "tags": "11101111001111100001111010001011000001101101100001000001001011000110000121212121212221212211122211122221221121121221221211112211111121221221221111111111111111111111", "positions_angstrom": [[4.826, 9.44, 14.043], [3.83, 6.231, 13.367], [2.196, 4.435, 10.046], [6.349, 4.383, 5.768], [6.919, 8.884, 9.417], [4.637, 4.91, 12.861], [2.897, 3.112, 10.833], [5.559, 5.395, 11.618], [3.03, 7.819, 6.121], [0.044, 4.913, 8.499], [0.078, 0.386, 9.857], [8.039, 2.743, 12.262], [7.628, 9.738, 12.024], [7.913, 4.867, 10.718], [4.399, 0.089, 15.124], [4.617, 9.996, 6.289], [5.6, 1.878, 5.775], [1.66, 4.864, 8.555], [2.139, 3.711, 7.523], [5.297, 4.088, 14.06], [7.519, 7.275, 11.474], [7.908, 3.249, 10.773], [2.475, 8.815, 9.478], [7.954, 4.515, 6.033], [6.8, 5.996, 10.76], [3.749, 8.804, 8.47], [10.024, 2.492, 7.454], [2.183, 3.877, 5.902], [6.563, 2.729, 10.004], [4.959, 3.397, 7.848], [6.242, 6.074, 18.159], [10.222, 10.136, 13.707], [3.728, 3.622, 5.472], [8.817, 10.15, 6.169], [9.662, 0.844, 5.437], [1.021, 2.878, 5.307], [1.15, 9.013, 8.467], [4.246, 4.314, 17.602], [6.352, 6.402, 9.254], [2.187, 6.271, 7.96], [2.429, 7.558, 10.456], [5.204, 4.954, 18.754], [5.723, 0.973, 8.247], [9.35, 8.682, 10.057], [2.488, 10.148, 10.453], [6.803, 7.678, 8.32], [1.872, 5.429, 5.493], [10.202, 9.527, 8.951], [5.679, 7.827, 7.15], [1.031, 5.881, 13.968], [5.149, 3.364, 6.22], [10.038, 2.383, 5.826], [9.385, 9.998, 7.67], [8.171, 4.303, 7.648], [5.798, 0.552, 6.665], [4.025, 2.364, 9.989], [9.48, 3.697, 8.396], [8.848, 3.365, 5.286], [1.745, 2.056, 11.248], [4.233, 8.568, 6.955], [7.858, 8.763, 10.786], [9.176, 2.957, 9.789], [7.244, 10.468, 6.285], [8.555, 5.945, 5.516], [9.135, 7.288, 6.235], [3.404, 3.987, 12.132], [5.356, 2.353, 9.031], [8.223, 7.359, 7.594], [0.26, 7.228, 6.413], [1.817, 6.752, 6.448], [8.934, 8.699, 5.434], [1.221, 0.512, 10.983], [1.005, 1.406, 23.277], [10.282, 4.996, 19.534], [3.6, 3.156, 22.192], [10.492, 8.391, 19.617], [8.848, 6.656, 22.169], [9.531, 8.611, 13.855], [2.483, 4.905, 21.897], [9.166, 6.676, 20.098], [7.728, 4.907, 21.885], [2.534, 3.145, 18.276], [4.97, 3.16, 23.666], [7.412, 10.15, 23.702], [6.264, 1.404, 23.289], [9.264, 1.53, 17.924], [3.6, 6.658, 22.19], [10.196, 8.596, 16.268], [8.846, 10.156, 22.168], [2.157, 3.154, 23.714], [10.372, 6.278, 11.725], [1.491, 1.364, 17.729], [9.076, 10.193, 19.971], [6.265, 4.906, 23.286], [10.215, 3.156, 23.644], [1.009, 4.903, 23.279], [1.286, 8.494, 17.667], [5.852, 0.848, 15.375], [2.463, 3.472, 16.069], [5.01, 1.412, 21.707], [5.01, 8.406, 21.706], [7.414, 6.656, 23.7], [2.155, 6.656, 23.706], [9.247, 8.45, 18.069], [7.729, 8.405, 21.882], [10.257, 1.409, 21.688], [9.019, 3.174, 20.038], [1.007, 3.147, 19.634], [10.258, 8.41, 21.689], [1.172, 6.717, 19.711], [3.956, 10.453, 19.956], [6.266, 8.403, 23.284], [1.13, 5.022, 15.777], [7.413, 3.157, 23.702], [1.009, 8.407, 23.277], [6.12, 3.693, 19.289], [3.598, 10.159, 22.189], [4.969, 10.159, 23.661], [6.536, 7.489, 15.242], [2.154, 10.157, 23.71], [2.867, 10.133, 18.251], [3.724, 8.299, 18.577], [7.896, 3.084, 18.273], [6.413, 9.224, 18.305], [10.216, 6.657, 23.644], [4.969, 6.658, 23.666], [7.144, 3.539, 16.361], [8.027, 10.201, 18.079], [4.105, 5.96, 19.534], [5.075, 1.645, 19.599], [10.445, 3.414, 15.239], [2.544, 6.746, 18.216], [8.846, 3.157, 22.169], [0.028, 1.375, 19.529], [2.482, 1.408, 21.894], [10.257, 4.904, 21.691], [2.692, 6.465, 16.233], [2.484, 8.41, 21.896], [5.008, 4.911, 21.706], [8.495, 9.736, 16.14], [10.213, 10.162, 23.643], [7.728, 1.405, 21.891], [1.19, 10.153, 19.628], [9.669, 6.524, 13.457], [5.637, 7.832, 19.529], [8.996, 4.801, 17.973], [1.306, 4.949, 17.916], [3.388, 1.324, 14.803], [9.935, 6.665, 15.876], [8.392, 2.994, 14.319], [3.649, 3.038, 20.008], [9.175, 0.809, 14.043], [0.663, 10.441, 12.426], [1.275, 1.673, 15.518], [1.967, 6.086, 11.844], [4.001, 1.554, 17.856], [7.175, 9.596, 14.221], [8.388, 5.21, 14.2], [4.824, 2.911, 15.811], [3.701, 9.691, 16.318], [7.722, 5.881, 16.305], [6.834, 1.328, 18.686], [0.715, 10.008, 15.056], [4.38, 7.556, 15.095]]}, "structure_after_r2SCAN": {"cell_angstrom": [10.5, 10.5, 29.0], "elements": "O O O O O Si Si O O O O O O O Si O O Si O O O Si Si Si Si O O Si O O O Si O Si O O O O O O O Si O O O Si O Si O O Si Si O O Si O Si O O Si Si O O O Si O Si O O Si O Si Hf Hf Hf Hf Hf O O O O Hf O O Hf O Hf Hf Hf O O O O Hf O Hf O O O O O O O O O O O O O O O Hf Hf O Hf O Hf O O O Hf O Hf O O O O Hf O Hf O Hf Hf Hf O O O O O O O O O Hf Ho O O O O Ho O O O Ho Ho O Ho O Ho O Ho O O Ho", "tags": "11101111001111100001111010001011000001101101100001000001001011000110000121212121212221212211122211122221221121121221221211112211111121221221221111111111111111111111", "positions_angstrom": [[4.807, 9.454, 13.669], [3.782, 6.358, 13.162], [2.239, 4.477, 10.023], [6.349, 4.383, 5.768], [6.901, 8.896, 9.393], [4.61, 5.03, 12.751], [2.913, 3.155, 10.817], [5.528, 5.467, 11.502], [3.03, 7.819, 6.121], [0.044, 4.913, 8.499], [0.07, 0.415, 9.804], [7.94, 2.603, 12.191], [7.627, 9.822, 11.901], [7.926, 4.85, 10.801], [4.38, 0.14, 14.708], [4.617, 9.996, 6.289], [5.6, 1.878, 5.775], [1.66, 4.864, 8.555], [2.139, 3.711, 7.523], [5.324, 4.32, 13.97], [7.594, 7.297, 11.462], [7.893, 3.227, 10.751], [2.49, 8.926, 9.45], [7.954, 4.515, 6.033], [6.844, 6.003, 10.747], [3.749, 8.804, 8.47], [10.024, 2.492, 7.454], [2.183, 3.877, 5.902], [6.564, 2.781, 9.938], [4.959, 3.397, 7.848], [6.251, 6.181, 17.712], [10.458, 10.18, 13.492], [3.728, 3.622, 5.472], [8.817, 10.15, 6.169], [9.662, 0.844, 5.437], [1.021, 2.878, 5.307], [1.15, 9.013, 8.467], [4.288, 4.398, 17.191], [6.414, 6.394, 9.244], [2.187, 6.271, 7.96], [2.429, 7.779, 10.535], [5.236, 5.056, 18.337], [5.723, 0.973, 8.247], [9.355, 8.679, 10.04], [2.596, 10.381, 10.195], [6.803, 7.678, 8.32], [1.872, 5.429, 5.493], [10.202, 9.527, 8.951], [5.679, 7.827, 7.15], [0.991, 6.07, 13.66], [5.149, 3.364, 6.22], [10.038, 2.383, 5.826], [9.385, 9.998, 7.67], [8.171, 4.303, 7.648], [5.798, 0.552, 6.665], [4.035, 2.388, 9.995], [9.48, 3.697, 8.396], [8.848, 3.365, 5.286], [1.712, 2.142, 11.192], [4.233, 8.568, 6.955], [7.866, 8.8, 10.723], [9.181, 2.969, 9.793], [7.244, 10.468, 6.285], [8.555, 5.945, 5.516], [9.135, 7.288, 6.235], [3.41, 4.024, 12.111], [5.346, 2.353, 9.019], [8.223, 7.359, 7.594], [0.26, 7.228, 6.413], [1.817, 6.752, 6.448], [8.934, 8.699, 5.434], [1.294, 0.587, 10.834], [1.075, 1.514, 22.814], [10.317, 5.095, 19.089], [3.67, 3.264, 21.729], [10.527, 8.479, 19.169], [8.918, 6.764, 21.705], [9.622, 8.733, 13.566], [2.553, 5.012, 21.433], [9.203, 6.78, 19.631], [7.798, 5.014, 21.421], [2.561, 3.243, 17.839], [5.04, 3.268, 23.202], [7.483, 10.258, 23.239], [6.335, 1.512, 22.825], [9.296, 1.637, 17.464], [3.671, 6.765, 21.726], [10.201, 8.626, 15.89], [8.916, 10.263, 21.704], [2.227, 3.261, 23.25], [10.385, 6.24, 11.405], [1.518, 1.461, 17.313], [9.128, 10.312, 19.516], [6.335, 5.013, 22.822], [10.285, 3.263, 23.18], [1.079, 5.011, 22.815], [1.282, 8.512, 17.302], [5.847, 0.859, 14.994], [2.506, 3.551, 15.667], [5.08, 1.52, 21.243], [5.08, 8.514, 21.242], [7.484, 6.764, 23.236], [2.226, 6.764, 23.242], [9.236, 8.564, 17.652], [7.799, 8.513, 21.418], [10.327, 1.517, 21.224], [9.081, 3.269, 19.593], [1.05, 3.245, 19.195], [10.328, 8.518, 21.226], [1.21, 6.801, 19.332], [4.015, 10.542, 19.506], [6.336, 8.511, 22.82], [1.177, 5.131, 15.414], [7.483, 3.265, 23.238], [1.079, 8.515, 22.813], [6.164, 3.8, 18.86], [3.668, 10.267, 21.725], [5.039, 10.267, 23.197], [6.578, 7.568, 14.885], [2.224, 10.264, 23.246], [2.896, 10.231, 17.831], [3.768, 8.396, 18.14], [7.935, 3.171, 17.877], [6.442, 9.334, 17.845], [10.286, 6.765, 23.18], [5.039, 6.765, 23.202], [7.19, 3.56, 15.975], [8.06, 10.315, 17.644], [4.15, 6.075, 19.12], [5.109, 1.746, 19.157], [10.506, 3.559, 14.948], [2.571, 6.843, 17.845], [8.916, 3.264, 21.706], [0.078, 1.471, 19.068], [2.552, 1.516, 21.43], [10.327, 5.012, 21.228], [2.73, 6.565, 15.873], [2.554, 8.517, 21.432], [5.078, 5.018, 21.242], [8.536, 9.893, 15.699], [10.283, 10.269, 23.179], [7.799, 1.513, 21.427], [1.24, 10.247, 19.192], [9.594, 6.612, 13.065], [5.653, 7.943, 19.061], [9.01, 4.893, 17.545], [1.336, 5.059, 17.517], [3.4, 1.392, 14.395], [9.878, 6.716, 15.53], [8.531, 3.027, 14.147], [3.702, 3.152, 19.554], [9.814, 1.12, 13.831], [0.924, 10.297, 12.21], [1.27, 1.758, 15.103], [1.975, 6.149, 11.691], [4.032, 1.64, 17.418], [7.096, 9.569, 13.995], [8.429, 5.213, 13.849], [4.854, 2.915, 15.489], [3.708, 9.748, 15.918], [7.731, 5.898, 15.892], [6.874, 1.422, 18.288], [0.905, 9.963, 14.844], [4.396, 7.646, 14.826]]}, "notes_on_the_results": {"known_limit": "Where our DFT code holds a lanthanide's 4f shell in the core, it uses pslibrary's PAW files with an added f projector. That projector was set by agreement with VASP, so a repeat in VASP isn't wholly independent. "}, "run_times": ["melt and quench of 2 cells with the learned potential PET-MAD, 64 runs (164 atoms): 2,412 to 5,199 s each on 4 vCPUs (AMD EPYC, Intel Xeon).", "r²SCAN relaxation in our DFT code, 128 runs (164 atoms): 117 to 1,041 s each on 16 vCPUs (AMD EPYC, Intel Xeon).", "HSE06 single point in our DFT code, 4 runs (164 atoms): 493 to 879 s each on 16 vCPUs (AMD EPYC, Intel Xeon)."]}